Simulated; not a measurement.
{"formula": "Ba4Rh3C5", "space_group": "C2/m", "property": "relaxed structure and formation energy", "method": {"name": "r²SCAN", "program": "dft", "known_error": "On alloys and other crystals with few anions or none in our tests, it missed measured formation enthalpies by 0.05 eV per atom and volumes by 1.5% on average. Its competing phases and elements may have used any of our builds. Put on one zero, their energies agreed within 0.13 meV per atom in nine of ten, but about one magnetic run in fifty ended in another state."}, "notes": ["A learned potential took the relaxation's first steps, and DFT finished it. No distortion of lower symmetry was looked for, except any that an order of spins or orbitals brings, so the crystal may be unstable against one.", "The hull is built from a list of measured and predicted phases of these elements, in the same method. Most of those were relaxed by a learned potential and then loosely by DFT, which in a few left the potential's cell as it was.", "In our tests the cohesive energies of 22 transition metals missed by 0.4 eV per atom on average, and a compound carries its elements' errors in proportion.", "The states at the Fermi level are averaged over about 0.1 eV.", "A label such as Ba1 counts that element's sites, in the structure's order.", "The formation energy is relative to bcc Ba, fcc Rh and graphite.", "Our list of phases has no other structure of this formula, so none was compared."], "values": {"formation_energy_eV_per_atom": -0.206, "energy_above_hull_meV_per_atom": 0, "cohesive_energy_eV_per_atom": 5.42, "band_gap_eV": 0.0, "states_at_fermi_level_per_eV_per_atom": 0.37, "unenhanced_sommerfeld_coefficient_mJ_per_K2_per_mol_of_atoms": 0.87, "density_g_per_cm3": 5.96, "volume_Å3_per_atom": 21.33, "magnetic_order": "none", "dimensions_of_bonding": 3, "is_polar": false, "nearest_neighbours_Å": {"C–C": 1.28, "Rh–C": 1.96, "Ba–C": 2.89}, "neighbours": {"Ba1 and Ba2": "5 C at 2.89 to 3.19 Å [more C from 3.68 Å]", "Rh1": "2 C at 2.07 Å (180° apart) and 4 Rh at 2.85 Å", "Rh2": "2 C at 1.96 and 2.01 Å (172° apart) and 2 Rh at 2.85 Å", "C1": "4 Rh (2 at 1.96 and 2 at 2.07 Å) and 2 Ba at 2.92 Å", "C2": "1 C at 1.28 Å and 5 Ba (1 at 2.94, 2 at 3.06 and 2 at 3.19 Å)", "C3": "1 C at 1.28 Å, 1 Rh at 2.01 Å (C–C–Rh 169°) and 4 Ba (2 at 2.89 and 2 at 3.04 Å)"}, "shortest_distances_of_other_pairs_Å": {"Ba–Rh": 3.25, "Ba–Ba": 3.77}, "lowest_mixture_of_other_formulas": [{"formula": "BaC6", "space_group": "P6_3/mmc", "share_of_atoms": 0.486, "formation_energy_eV_per_atom": -0.142, "structure_is_from": "the Materials Project"}, {"formula": "BaRh", "space_group": "R-3m", "share_of_atoms": 0.486, "formation_energy_eV_per_atom": -0.223, "structure_is_from": "Alexandria"}, {"formula": "Ba3Rh", "space_group": "C2/m", "share_of_atoms": 0.028, "formation_energy_eV_per_atom": -0.224, "structure_is_by_analogy": true}], "energy_above_that_mixture_meV_per_atom": -22}, "structure": {"cell": {"a": 11.973, "b": 4.136, "c": 10.933, "beta": 109.01}, "sites": [["Ba", "4i", 0.0949, 0, 0.3922], ["Ba", "4i", 0.2505, 0, 0.8448], ["Rh", "2a", 0, 0, 0], ["Rh", "4i", 0.4616, 0, 0.1609], ["C", "2b", 0, 0.5, 0], ["C", "4i", 0.3397, 0, 0.3891], ["C", "4i", 0.399, 0, 0.3102]], "relaxed_in": "r²SCAN", "before_relaxation": {"source": "a calculated one from the Alexandria database", "space_group": "C2/m", "cell": {"a": 12.101, "b": 4.177, "c": 11.017, "beta": 109.1}, "sites": [["Ba", "4i", 0.0965, 0, 0.3924], ["Ba", "4i", 0.2506, 0, 0.8441], ["Rh", "2a", 0, 0, 0], ["Rh", "4i", 0.462, 0, 0.1612], ["C", "2b", 0, 0.5, 0], ["C", "4i", 0.3393, 0, 0.3889], ["C", "4i", 0.399, 0, 0.3108]]}}, "notes_on_the_results": {"notes": ["Through its 5 C, Ba1 shares edges with 6 Ba, and corners with 6 Ba (Ba–C–Ba 86 to 175°). Through its 5 C, Ba2 shares edges with 4 Ba, and corners with 7 Ba (Ba–C–Ba 86 to 180°). That count leaves out Rh.", "The relaxed crystal is itself among the listed phases, one built by analogy with a form of Sr₄Rh₃C₅.", "No lower state came from starting with parallel or opposed spins."]}, "run_times": {"relaxation_and_ground_state": ["The learned potential PET-MAD, first guess at the structure, which DFT may not use (12 atoms): 17 s on 4 vCPUs (AMD EPYC).", "r²SCAN single point, 4 runs (12 atoms): from 11 s (144 k-points, light settings) to 21 s (150 k-points, light settings) on 4 vCPUs, summing to 67 s.", "r²SCAN single point, 6 runs: from 11 s (12 atoms, 144 k-points, spin-polarised, light settings) to 20 s (24 atoms, 72 k-points, spin-polarised, light settings) on 16 vCPUs (AMD EPYC), summing to 91 s.", "r²SCAN relaxation (12 atoms, 162 k-points, 6 steps): 15 s on 16 vCPUs (AMD EPYC).", "r²SCAN single point with band energies (12 atoms, 180 k-points, bands at 253 k-points): 15 s on 16 vCPUs (AMD EPYC).", "Together these used 38 vCPU-minutes."]}}